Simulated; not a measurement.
{"formula": "Pr2HfS5", "space_group": "Pnma", "property": "effective masses", "method": {"name": "r²SCAN without spin–orbit coupling or phonons, as the bare bands' conductivity masses, averaged over each edge's carriers at 300 K", "program": "Our DFT code and BoltzTraP2 26.3.1", "known_error": "We have no test with 4f electrons in the core, and in our tests against HSE06 with spin–orbit coupling, r²SCAN's mean masses were 8% off for the electrons of 12 semiconductors and 13% off for the holes of nine, which were mostly too light."}, "notes": ["A carrier's mass is the harmonic mean over directions.", "The distance to the next band is the least at one k-point, among the states within 0.1 eV of the edge.", "Real 4f levels, which are left out, can lie within the gap, and then take the place of a band edge.", "The remaining notes are on the crystal's structure and ground state.", "Pr is calculated as trivalent, with its 4f electrons held in the core, so their moment and levels are left out. Its PAW file is pslibrary's, regenerated with an added f projector that was set by agreement with VASP.", "The gap in r²SCAN is typically 20 to 30% too narrow, by our tests.", "The ground state's values with spin–orbit coupling are our DFT code's without it, plus the changes that VASP finds in r²SCAN, since our DFT code can't add it with our PAW files that hold 4f electrons in the core."], "structure": {"cell": {"a": 11.625, "b": 8.07, "c": 7.413}, "sites": [["Pr", "8d", 0.1745, 0.0004, 0.0426], ["Hf", "4c", 0.4925, 0.25, 0.0719], ["S", "4c", 0.205, 0.25, 0.3293], ["S", "4c", 0.3148, 0.25, 0.8502], ["S", "4c", 0.4947, 0.25, 0.4401], ["S", "8d", 0.0807, 0.0342, 0.6681]], "relaxed_in": "r²SCAN", "starting_structure": "a calculated one from the Materials Project"}, "values": {"electron_mass_mₑ": 0.62, "electron_masses_by_direction_mₑ": {"along b": 0.52, "along a": 0.64, "along c": 0.73}, "electron_density_of_states_mass_mₑ": 0.61, "effective_density_of_conduction_states_at_300_K_per_cm3": 1.2e+19, "conduction_bottom_at": "Γ", "distance_to_the_next_conduction_band_eV": 0.53, "hole_mass_mₑ": 0.67, "hole_masses_by_direction_mₑ": {"along c": 0.46, "along b": 0.67, "along a": 1.2}, "hole_density_of_states_mass_mₑ": 0.66, "effective_density_of_valence_states_at_300_K_per_cm3": 1.4e+19, "valence_top_at": "Γ", "distance_to_the_next_valence_band_eV": 0.25}, "ground_state": {"method": "r²SCAN", "program": "our DFT code", "energy_above_hull_meV_per_atom": 0, "magnetic_order_without_4f_moments": "none"}, "run_times": {"this_property": ["Our DFT code, r²SCAN single point with band energies, 6 runs (32 atoms, 18 k-points): from 13 s (bands at 10 k-points) to 78 s (bands at 320 k-points) on 16 vCPUs (AMD EPYC), summing to 4.5 min.", "BoltzTraP2, band interpolation and Boltzmann transport (32 atoms, 5 bands, 325 irreducible k-points): 8 s on 4 vCPUs (AMD EPYC).", "Together these used 73 vCPU-minutes."]}}